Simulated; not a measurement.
{"formula": "Ag2SO3", "space_group": "P2_1/c", "property": "surface energy and band edges", "of": {"face": "(0 1 0)", "termination": "Ag, with Ag at 0.73 Å and O at 0.82 Å beneath it as cut"}, "method": {"name": "r²SCAN on a slab, with HSE06 for the band edges that are marked so", "program": "dft", "known_error": "In our tests on ten faces, ionisation energies were on average 0.4 eV off in HSE06 and 0.8 in r²SCAN, and up to 1.1 and 1.7 too low (MgO), and seven faces' affinities 0.3 and 0.4 eV off on average, and up to 0.9 and 1.2; the surface energy is untested."}, "notes": ["The band edges are the crystal's own, and leave out the face's states in the gap.", "The slab is bare and stoichiometric. A learned potential (PET-OMat) chose its cut and starting positions, from which r²SCAN relaxed it, with its middle held. A reconstruction may have been missed.", "The remaining notes are on the crystal's structure and ground state.", "r²SCAN puts Cu's and Ag's filled d levels too high, so such a compound's gap is typically 0.8 to 1.5 eV too narrow, and can close."], "values": {"surface_energy_J_per_m2": 0.54, "ionisation_energy_eV": 5.14, "electron_affinity_eV": 2.61, "ionisation_energy_hse06_eV": 5.75, "electron_affinity_hse06_eV": 2.24, "gap_at_face_eV": 2.37, "empty_surface_states_below_conduction_bottom_eV": 0.16, "tensile_surface_stress_averaged_over_directions_N_per_m": -0.8, "outer_atoms_move_out_from_slab_middle_A": {"Ag": -0.84}}, "structure": {"cell": {"a": 4.603, "b": 8.01, "c": 10.276, "beta": 111.88}, "sites": [["Ag", "4e", 0.069, 0.0217, 0.2027], ["Ag", "4e", 0.3652, 0.1129, 0.5641], ["S", "4e", 0.313, 0.7076, 0.6201], ["O", "4e", 0.1644, 0.6238, 0.1281], ["O", "4e", 0.3086, 0.6944, 0.4721], ["O", "4e", 0.3462, 0.2196, 0.784]], "relaxed_in": "r²SCAN", "starting_structure": "a measured one from the Crystallography Open Database", "slab": {"atoms": 72, "thickness_A": 24.0, "surface_cell": {"a": 4.6, "b": 9.57, "gamma": 94.6}}}, "ground_state": {"method": "r²SCAN", "program": "dft", "energy_above_hull_meV_per_atom": 97, "magnetic_order": "none"}, "notes_on_the_results": {"notes": ["The cut breaks 9.1 Ag–O (2.31 to 2.76 Å) and 4.6 Ag–S (2.46 Å) bonds per nm², besides 6.8 Ag–Ag (2.79 to 3.01 Å) contacts, for the two new faces together."]}, "run_times": {"this_property": ["The learned potential PET-OMat, first guess at the structure, which DFT may not use (24 atoms): 11 s on 4 vCPUs (Intel Xeon).", "The learned potential PET-OMat, screening and relaxations of candidate slabs, 3 runs (at most 128 atoms): from 2.1 min (1 face) to 14 min (15 faces) on 16 vCPUs, summing to 21 min.", "r²SCAN relaxation in a fixed cell, 5 runs (cell with vacuum): from 36 s (48 atoms, 8 k-points, 8 steps) to 2.2 min (96 atoms, 2 k-points, 19 steps) on 16 vCPUs (AMD EPYC), summing to 5.0 min.", "r²SCAN single point, 6 runs (cell with vacuum): from 12 s (48 atoms, 6 k-points) to 57 s (96 atoms, 6 k-points) on 16 vCPUs (AMD EPYC), summing to 2.9 min.", "r²SCAN single point, 4 runs: from 18 s (24 atoms, 45 k-points) to 39 s (48 atoms, 6 k-points, cell with vacuum) on 4 vCPUs (AMD EPYC), summing to 97 s.", "r²SCAN single point with band energies, 2 runs (72 atoms, 15 k-points, bands at 22 k-points, cell with vacuum): 80 to 90 s each on 16 vCPUs (AMD EPYC).", "r²SCAN single point with band energies, 2 runs (24 atoms, bands at 1 k-point): 17 s (24 k-points) and 20 s (45 k-points) on 4 vCPUs (AMD EPYC).", "HSE06 single point with band energies (24 atoms, 45 k-points, bands at 3 k-points): 46 s on 16 vCPUs (AMD EPYC).", "HSE06 single point, 2 runs (48 atoms, 6 k-points, cell with vacuum): 62 to 81 s each on 16 vCPUs (AMD EPYC).", "Together these used 9.6 vCPU-hours.", "These runs were for 3 cuts of its faces together."]}}